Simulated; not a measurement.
{"fragment": "Si3H8", "formula": "Si3H8", "covered_by": "CH3*, 12 in the cell, or 7.8 a nm²", "face": "NbSi₂(10-12)", "about": "Part of a network of reactions for the thermal atomic layer deposition of NbSi2 on itself. The slab was cut from the crystal at rev-vdW-DF2's lattice (a = 4.810, c = 6.607 Å), and is 7.6 Å thick, with its lowest 52% of atoms held and Si outermost. In rev-vdW-DF2 it had the lowest surface energy, by only 1 to 3%, of 24 endings of 6 low-index faces that aren't polar, each in its smallest cell, at chemical potentials midway between those of the film's equilibria with its two neighbouring solids. In rev-vdW-DF2's tests of this slab with Cl, CO and an adatom, a finer k-mesh than the energies' moved an energy of adsorption by up to 0.006 eV (0.5%), a wider cell (where the site was the same) by 0.01 eV (1.0%), and more held layers by 0.03 eV (2.5%), where the percentages are of those energies' mean size.", "method": "Plane-wave PAW DFT in our DFT code. rev-vdW-DF2 made the structures and vibrations, from starts that learned potentials proposed, and r²SCAN+rVV10, optB88-vdW and RPBE are single points on those structures. optB88-vdW is close kin to rev-vdW-DF2, so their agreement shows little. RPBE has no dispersion, so it binds large fragments too weakly, to the slab and to each other. A star marks what is adsorbed. Energies are electronic, with no zero-point energy unless they say so. PET-MAD ran with D3 dispersion. The slab is Nb27Si60, with its lowest 45 atoms held, in a cell of 1.53 nm² by 27.5 Å, with a dipole correction. Its k-mesh is 2×2 shifted for structures and 3×3 shifted for energies, which are extrapolated from a Gaussian smearing of 0.2 eV. Each energy had a search for lower electronic states. rev-vdW-DF2's also tested for a magnet, and the other methods have spin only where it found one. In a bond or a structure the slab's atoms are marked (s) and the layer's (l), and z is from the slab's highest atom under the layer alone. Atoms count as bonded within 1.22 times the sum of their covalent radii plus 0.1 Å, and hollows of different stacking aren't told apart. Wavenumbers are with the slab held still, so by the reduced mass the stretch of a bond to one of its atoms is too low, by up to about half where that atom is much the lighter. The layer is held still too, so the stretch of a heavy atom's bond to one of its light atoms can be several times too low. The layer's copies are spectators, and whatever the equation names is added to them. Every structure has that same count, which stay whole on the slab but are arranged anew, and its energy is taken against the layer alone, as its own search arranged it, which needn't be the lowest way. What is added can squeeze the spectators into the rest of a small cell, which can cost more than on a wide face at this coverage. Only a metal atom that is added, bare or in a complex, may bond to spectators, and not if one of its ligands is their like. Any other bond to one counts as another species, and so as another step. Whether such a layer would form, or last at a process's temperature, isn't tested here.", "the_layer_alone_in_rev-vdW-DF2": {"copies_by_their_bonds": {"C to 1 Si": 6, "C to 1 Nb and 1 Si; H to 1 Nb": 5, "C to 1 Nb": 1}, "it_rebuilds_the_face": "It moves atoms of the slab by up to about 1.5 Å."}, "known_errors": ["Against 9 binding energies of H, O and small molecules on Ru, Rh and Ir, derived from measurements, the mean absolute error was 0.33 eV (29% of the mean size) in rev-vdW-DF2, 0.49 (43%) in r²SCAN+rVV10, 0.33 (29%) in optB88-vdW and 0.29 (25%) in RPBE. In rev-vdW-DF2, all of them were too strong. RPBE's error is mostly that of NH₃ and two alkanes, which it binds too weakly or not at all. In rev-vdW-DF2, 7 differences between them of over 0.2 eV (0.61 on average) were 25% off, and 100% had the right sign. So rev-vdW-DF2 missed our pass mark (0.2 eV and 25%, with differences under 50% off and 85% right in sign). Trends between faces are barely tested. No measured case had a halogen, a precursor or a large ligand, or was on Mo or a compound.", "That check is of clean faces. Among spectators only two values were checked, water's binding among O on Ru and CO's barrier to burning among O on Rh (with 0.44 of a layer, against the measured 0.5), and the mean absolute error was 0.18 eV (20% of the mean size) in rev-vdW-DF2, 0.33 (37%) in r²SCAN+rVV10, 0.18 (21%) in optB88-vdW and 0.27 (30%) in RPBE. These are too few for a pass.", "A lower arrangement may exist. A fragment that is no step's reactant has seldom had such a start.", "Of 161 random states and tops on covered faces, a search twice as long from another seed found one lower by over 0.1 eV for 29 (18%), by 1.12 eV at most, and only a higher one for 25. It found one for 1 of the 2 that had none.", "In 14 random cases with no spin in the narrower cells, VASP's r²SCAN+rVV10 gave the saddles' heights over their two ends within 0.008 eV of this program's on average (1.0% of their mean size), and 0.04 eV at worst."], "search": "The learned potential PET-MAD relaxed 112 starts, and then 96 changes to the lowest. The starts brought the free molecule down onto the layer or into a hole in it, or took its poses from the clean face, so a lower form may lie behind a barrier. Some were set aside, as it broke up (20 starts); two spectators came within bonding distance (13 starts); one of the slab's atoms left its site (5 starts). Another learned potential relaxed the lowest again. DFT relaxed 5 of the proposed structures.", "reaction": "Si3H8(g) → Si3H8*", "its_energy_eV": {"covered": {"rev-vdW-DF2": -0.41, "r²SCAN+rVV10": -0.41, "signs": "differ, but only by RPBE's"}, "clean": {"rev-vdW-DF2": -1.53, "r²SCAN+rVV10": -1.59, "optB88-vdW": -1.12, "RPBE": -0.16}}, "rise_from_the_clean_face_eV": {"rev-vdW-DF2": 1.11, "r²SCAN+rVV10": 1.18, "signs": "agree"}, "entrance": "PET-MAD pressed the molecule through the layer onto the slab and lifted it off in several ways, and DFT relaxed only the highest point of the lowest one or two, with the height of its centre held and springs that keep its bonds from stretching far, which can raise it. A point whose layer then moved by over 0.8 Å is passed over, so the easiest way in may be lower. It lay 4.7 Å from the slab, and at -0.15 eV against the free molecule in rev-vdW-DF2. So no clear barrier over the gas was seen, but the potential may hide one further in. The layer moved by up to 0.7 Å in that relaxation, so a point further in may lie higher.", "in_rev-vdW-DF2": {"bonded": "it lies clear of the slab", "bonded_on_the_clean_face": "Si to 2 Nb and 1 Si (×2); H to 1 Nb (×4); Si to 1 Si", "bonds_to_the_slab_Å": "none, and the nearest contact is 3.48 Å", "own_bonds_Å": {"Si1–H2": 1.49, "Si1–H3": 1.5, "Si1–H4": 1.49, "Si1–Si5": 2.35, "Si5–H6": 1.5, "Si5–H7": 1.5, "Si5–Si8": 2.35, "Si8–H9": 1.5, "Si8–H10": 1.49, "Si8–H11": 1.5}, "bader_charge_e": 0.0, "bader_charges_e": {"Si1": 1.94, "Si5": 1.26, "Si8": 1.94}, "work_function_eV": {"the_layer_alone": 3.68, "with_it": 3.64}, "wavenumbers_cm-1": "27 35 40 54 67 87 102 156 171 315 373 415 421 453 547 573 682 703 842 855 897 912 917 918 924 2123 2137 2138 2143 2148 2152 2156 2161", "to_the_nearest_spectators_Å": ["H7–H(l) 2.39", "H4–H(l) 2.73", "H3–H(l) 2.79"], "structure_Å": "Si1 0.00 0.00 4.27; H2 -0.19 0.25 5.73; H3 -1.06 -0.95 3.80; H4 -0.17 1.29 3.54; Si5 2.14 -0.89 3.89; H6 2.33 -2.10 4.75; H7 2.25 -1.33 2.46; Si8 3.82 0.68 4.37; H9 5.17 0.17 3.97; H10 3.83 0.98 5.83; H11 3.56 1.96 3.63; H(l) 1.64 -2.71 0.61; H(l) 0.25 2.55 1.15; H(l) -2.90 0.04 1.96"}, "notes": ["Si3H8* is bound differently on the clean face (Si to 2 Nb and 1 Si (×2); H to 1 Nb (×4); Si to 1 Si), so the two faces' values are of unlike states."], "doubts": ["Some of these results are doubtful; see the notes after them."], "notes_on_the_results": {"doubts": ["Si3H8*, with the layer, moves an atom of the slab by about 1.44 Å, so it doesn't simply lie on the face as that was cut.", "On PET-MAD 30 of 112 starts of Si3H8* broke up, so it may split where it reaches the slab, as most of those starts put it in a ready hole in the layer. Its state is only the lowest that stayed whole.", "In rev-vdW-DF2 2 of 5 starts of Si3H8* on the clean face didn't stay as they were. The lowest of those became SiH3SiH2* + SiH2* + H*, 0.49 eV below the given state, which may be short-lived.", "On PET-MAD 33 of 112 starts of Si3H8* on the clean face broke up, so it may split as it lands. Its state is only the lowest that stayed whole."]}, "run_times": ["a search for a fragment's layers with the learned potential PET-MAD (167 atoms): 6,294 s on 16 vCPUs (AMD EPYC).", "anneals by molecular dynamics, and relaxations with a learned potential, and not DFT (135 atoms): 96 s on one shared H100.", "relaxations with a learned potential, and not DFT, 2 runs (135 to 146 atoms): 1 to 2 s each on one shared H100.", "rev-vdW-DF2 relaxation of a slab in our DFT code, 10 runs (135 to 146 atoms): 129 to 368 s each on 16 vCPUs (AMD EPYC, Intel Xeon).", "rev-vdW-DF2 single point on a slab in our DFT code, with a search for lower electronic states, 8 runs (135 to 146 atoms): 36 to 486 s each on 16 vCPUs (AMD EPYC, Intel Xeon).", "a search for a fragment's poses with the learned potential PET-MAD (98 atoms): 1,390 s on 16 vCPUs (AMD EPYC).", "a search for a fragment's poses among spectators with the learned potential PET-MAD (146 atoms): 1,878 s on 16 vCPUs (AMD EPYC).", "r²SCAN+rVV10 single point on a slab in our DFT code, with a search for lower electronic states, 4 runs (135 to 146 atoms): 201 to 388 s each on 16 vCPUs (AMD EPYC, Intel Xeon).", "optB88-vdW single point on a slab in our DFT code, with a search for lower electronic states, 4 runs (135 to 146 atoms): 65 to 220 s each on 16 vCPUs (AMD EPYC, Intel Xeon).", "RPBE single point on a slab in our DFT code, with a search for lower electronic states, 4 runs (135 to 146 atoms): 43 to 75 s each on 16 vCPUs (AMD EPYC, Intel Xeon).", "rev-vdW-DF2 force constants of an adsorbate by finite differences in our DFT code, 2 runs (146 atoms): 466 to 753 s each on 16 vCPUs (AMD EPYC, Intel Xeon).", "rev-vdW-DF2 relaxation with a molecule's height held in our DFT code, with the learned potential PET-MAD choosing the steps, 2 runs (146 atoms): 213 to 478 s each on 16 vCPUs (Intel Xeon)."]}